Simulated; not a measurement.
{"formula": "KNa4Ag3F12", "space_group": "Im-3", "property": "Bader charges", "method": {"name": "r²SCAN, with Bader's analysis of the density", "program": "our DFT code", "known_error": "In our tests on over 100 crystals, our DFT code's and VASP's mean charges of an element differed by 0.01 e in the median, and by about 0.3 e at most, in perchlorates, where our DFT code's match a calculation with all the electrons."}, "notes": ["A Bader charge is not an oxidation state: in a salt it's usually smaller, and in an alloy it also counts how the atoms share the space.", "Our own script averages the atoms' charges, and gives any maximum of the density on a bond between two like atoms of a non-metal or metalloid to those atoms.", "Electrons between the atoms, as in an electride, count as an atom's unless the density has a maximum there.", "The remaining notes are on the crystal's structure and ground state.", "Without a U, r²SCAN can turn an insulating oxide or halide with moments into a metal.", "r²SCAN can give a metal moments that are too large, or that the real one lacks, and can choose the wrong order."], "caution": "The crystal's structure or ground state is in some doubt; see the notes after the results.", "structure": {"cell": {"a": 8.236}, "sites": [["K", "2a", 0, 0, 0], ["Na", "8c", 0.25, 0.25, 0.25], ["Ag", "6b", 0, 0.5, 0.5], ["F", "24g", 0, 0.1683, 0.3201]], "relaxed_in": "r²SCAN", "starting_structure": "a calculated one from the Alexandria database"}, "values": {"mean_charges_e": {"K": 0.91, "Na": 0.9, "Ag": 1.31, "F": -0.7}, "mean_basin_volumes_Å3": {"K": 19.7, "Na": 7.6, "Ag": 16.4, "F": 15.0}}, "ground_state": {"method": "r²SCAN", "program": "our DFT code", "energy_above_hull_meV_per_atom": 2, "magnetic_order": "ferromagnetic", "kind_of_order_is_decided_in_this_method": false}, "notes_on_the_results": {"notes": ["The remaining notes are on the crystal's structure and ground state.", "The magnetic order is undecided, since the lowest states are too close to rank with confidence.", "The ground state's Fermi level lies less than 0.1 eV above a gap of about 1.4 eV, with 2 electrons between them for every 20 atoms, and less than 0.1 eV below a gap of about 0.9 eV, with 1 hole between them for every 20 atoms."]}, "run_times": {"this_property": ["Our DFT code, r²SCAN single point with Bader charges (20 atoms, 8×8×8 k-mesh, spin-polarised): 32 s on 16 vCPUs (Intel Xeon)."]}}